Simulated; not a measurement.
{"formula": "Ba4Ga2O7", "space_group": "P2_1/c", "property": "surface energy and band edges", "of": {"face": "(0 0 1)", "terminations": ["O, with Ba2GaO5 at 0.37 Å beneath it as cut", "O, with 2 Ba at 0.26 Å beneath it as cut"]}, "method": {"name": "r²SCAN on a slab", "program": "dft"}, "notes": ["The slab's two sides differ, so its energy and stress are their means, and any pair of numbers is in the order of the terminations.", "The slab is bare and stoichiometric. A learned potential (PET-OMat) chose its cut.", "The remaining notes are on the crystal's structure and ground state.", "The gap in r²SCAN is typically 20 to 30% too narrow, by our tests."], "caution": "Some of these results are doubtful; see the notes after them.", "structure": {"cell": {"a": 17.72, "b": 10.683, "c": 7.293, "beta": 98.77}, "sites": [["Ba", "4e", 0.0773, 0.0841, 0.6754], ["Ba", "4e", 0.0964, 0.7144, 0.5066], ["Ba", "4e", 0.2452, 0.2142, 0.9566], ["Ba", "4e", 0.2503, 0.5452, 0.7945], ["Ba", "4e", 0.4043, 0.7365, 0.5486], ["Ba", "4e", 0.4194, 0.1044, 0.6696], ["Ga", "4e", 0.0661, 0.0737, 0.2036], ["Ga", "4e", 0.2652, 0.5599, 0.299], ["Ga", "4e", 0.4106, 0.071, 0.187], ["O", "2a", 0, 0, 0], ["O", "4e", 0.0064, 0.6559, 0.1816], ["O", "4e", 0.1001, 0.5682, 0.8381], ["O", "4e", 0.1418, 0.1848, 0.1793], ["O", "4e", 0.1827, 0.5344, 0.4186], ["O", "4e", 0.2609, 0.0613, 0.6176], ["O", "4e", 0.2842, 0.7196, 0.2319], ["O", "4e", 0.3445, 0.1773, 0.2837], ["O", "4e", 0.3524, 0.0023, 0.9682], ["O", "4e", 0.4254, 0.5638, 0.8481], ["O", "4e", 0.4946, 0.1603, 0.1497]], "relaxed_in": "r²SCAN", "starting_structure": "a measured one from the Crystallography Open Database", "slab": {"atoms": 234, "thickness_A": 21.6, "surface_cell": {"a": 10.68, "b": 17.72, "gamma": 90.0}}}, "values": {"mean_surface_energy_J_per_m2": null, "ionisation_energy_eV": null, "electron_affinity_eV": null}, "ground_state": {"method": "r²SCAN", "program": "dft", "energy_above_hull_meV_per_atom": 0, "magnetic_order": "none"}, "notes_on_the_results": {"notes": ["As cut, the slab has an electric field inside, from a polar cut or from charge that passes between its sides, and it wasn't relaxed. Another termination of this face needn't have one. Such a field tilts a slab's levels, and makes its energy depend on its thickness. So its figures are unreliable, and none is given as a value.", "The cut breaks 16.4 Ba–O (2.59 to 3.24 Å) and 2.1 Ga–O (1.83 to 1.94 Å) bonds per nm², besides 1.6 Ba–O (3.55 to 3.60 Å) contacts, for the two new faces together."], "on_the_method": {"known_error": "None applies, since it gives no value."}}, "run_times": {"this_property": ["The learned potential PET-OMat, first guess at the structure, which DFT may not use (78 atoms): 61 s on 4 vCPUs (Intel Xeon).", "The learned potential PET-OMat, screening and relaxations of candidate slabs, 5 runs: from 9 s (at most 128 atoms) to 25 min (at most 200 atoms, 11 faces) on 16 vCPUs, summing to 33 min.", "r²SCAN single point, 10 runs: from 21 s (78 atoms, 2 k-points, cell with vacuum) to 7.2 min (234 atoms, 4 k-points, cell with vacuum) on 16 vCPUs (AMD EPYC), summing to 26 min.", "r²SCAN single point, 2 runs (234 atoms, 24 k-points, cell with vacuum): 22 to 24 min each on 32 vCPUs (Intel Xeon).", "r²SCAN single point, 3 runs (78 atoms): from 84 s (6 k-points, cell with vacuum) to 1.9 min (18 k-points) on 4 vCPUs, summing to 5.1 min.", "r²SCAN relaxation in a fixed cell (78 atoms, 6 k-points, cell with vacuum, 7 steps): 7 s on one H100 GPU.", "r²SCAN relaxation in a fixed cell, 4 runs (cell with vacuum): from 51 s (78 atoms, 3 k-points, 7 steps) to 2.9 min (156 atoms, 6 k-points, 8 steps) on 16 vCPUs (AMD EPYC), summing to 8.1 min.", "r²SCAN single point with band energies, 4 runs: from 11 s (78 atoms, 4 k-points, bands at 1 k-point) to 7.6 min (156 atoms, 6 k-points, bands at 17 k-points, cell with vacuum) on 16 vCPUs (AMD EPYC), summing to 14 min.", "HSE06 single point with band energies (78 atoms, 4 k-points, bands at 1 k-point): 72 s on 32 vCPUs (AMD EPYC).", "HSE06 single point (78 atoms, 2 k-points, cell with vacuum): 1.7 min on 16 vCPUs (AMD EPYC).", "Together these used 48 vCPU-hours and 7 s of an H100.", "These runs were for 5 cuts of its faces together."]}}